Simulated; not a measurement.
{"formula": "Cs2RbMn3Cl9", "space_group": "R-3m", "property": "relaxed structure and formation energy", "method": {"name": "r²SCAN+U+rVV10 (U = 1.7 eV on Mn)", "program": "dft", "known_error": "On oxides and halides with a U in our tests, it missed measured formation enthalpies by 0.03 eV per atom and volumes by 2% on average. Its competing phases and elements may have used any of our builds. Put on one zero, their energies agreed within 0.13 meV per atom in nine of ten, but about one magnetic run in fifty ended in another state."}, "notes": ["A learned potential took the relaxation's first steps, and DFT finished it. No distortion of lower symmetry was looked for, except any that an order of spins or orbitals brings, so the crystal may be unstable against one.", "The hull is built from a list of measured and predicted phases of these elements, in the same method. Most of those were relaxed by a learned potential and then loosely by DFT, which in a few left the potential's cell as it was.", "The energies of the metals with a U, and of O₂, F₂ and Cl₂, each have a shift that is fitted to measured formation enthalpies.", "A label such as Mn1 counts that element's sites, in the structure's order.", "The formation energy is relative to bcc Cs, bcc Rb, Mn's fitted energy and Cl₂'s fitted energy.", "Our list of phases has no other structure of this formula, so none was compared.", "Its gap is called direct or indirect in the zone of the magnetic cell, which is twice as large as the crystal's primitive cell and folds its bands.", "In our tests on five chlorides and bromides, the gap in r²SCAN with a U was up to 1.5 eV too narrow.", "r²SCAN+U+rVV10 can choose the wrong magnetic order, or give one to a crystal that really has none."], "values": {"formation_energy_eV_per_atom": -1.963, "energy_above_hull_meV_per_atom": 2, "band_gap_eV": 4.5, "gap_is_direct": true, "least_direct_gap_eV": 4.5, "density_g_per_cm3": 3.44, "volume_Å3_per_atom": 26.9, "magnetic_order": "antiferromagnetic", "kind_of_order_is_decided_in_this_method": true, "net_moment_μB_per_formula_unit": 0.0, "dimensions_of_bonding": 3, "is_polar": false, "nearest_neighbours_Å": {"Mn–Cl": 2.5, "Cs–Cl": 3.59, "Rb–Cl": 3.59}, "neighbours": {"Cs": "12 Cl (6 at 3.59, 3 at 3.68 and 3 at 3.71 Å) [CsCl₁₂ anticuboctahedron]", "Rb": "12 Cl (6 at 3.59 and 6 at 3.66 Å) [RbCl₁₂ cuboctahedron]", "Mn1": "6 Cl at 2.53 Å [MnCl₆ octahedron, angles 86 to 94°]", "Mn2": "6 Cl (3 at 2.50 and 3 at 2.55 Å) [MnCl₆ octahedron]", "Cl1": "2 Mn at 2.50 Å (180° apart), 2 Rb at 3.59 Å and 2 Cs at 3.71 Å", "Cl2": "2 Mn at 2.53 and 2.55 Å (76° apart), 3 Cs (2 at 3.59 and 1 at 3.68 Å) and 1 Rb at 3.66 Å"}, "shortest_distances_of_other_pairs_Å": {"Mn–Mn": 3.12}, "lowest_mixture_of_other_formulas": [{"formula": "CsMnCl3", "space_group": "R-3m", "share_of_atoms": 0.667, "formation_energy_eV_per_atom": -1.982, "structure_is_from": "the Materials Project"}, {"formula": "RbMnCl3", "space_group": "P6_3/mmc", "share_of_atoms": 0.333, "formation_energy_eV_per_atom": -1.933, "structure_is_from": "the Materials Project"}], "energy_above_that_mixture_meV_per_atom": 2}, "structure": {"cell": {"a": 7.182, "c": 27.098}, "sites": [["Cs", "6c", 0, 0, 0.22], ["Rb", "3a", 0, 0, 0], ["Mn", "3b", 0, 0, 0.5], ["Mn", "6c", 0, 0, 0.3849], ["Cl", "9e", 0.5, 0, 0], ["Cl", "18h", 0.1612, 0.8388, 0.5572]], "relaxed_in": "r²SCAN+U+rVV10 (U = 1.7 eV on Mn)", "before_relaxation": {"source": "a calculated one, made by putting other elements into a structure from the Materials Project or the Crystallography Open Database and relaxing it with the learned potential PET-OMat", "space_group": "R-3m", "cell": {"a": 7.357, "c": 27.54}, "sites": [["Cs", "6c", 0, 0, 0.2192], ["Rb", "3a", 0, 0, 0], ["Mn", "3b", 0, 0, 0.5], ["Mn", "6c", 0, 0, 0.3835], ["Cl", "9e", 0.5, 0, 0], ["Cl", "18h", 0.1558, 0.8442, 0.5576]]}}, "notes_on_the_results": {"notes": ["Through its 6 Cl, Mn1 shares faces with 2 Mn. Through its 6 Cl, Mn2 shares a face with 1 Mn, and corners with 3 Mn (Mn–Cl–Mn 180°). That count leaves out Cs and Rb.", "Occupations of the d shells' natural orbitals, out of 1 for each spin, with U = 1.7 eV on Mn: Mn1, majority 1.00 × 2, 0.99 × 3 and minority 0.10 × 2, 0.03 × 3; Mn2, majority 1.00 × 3, 0.99 × 2 and minority 0.10 × 2, 0.03 × 3."]}, "run_times": {"relaxation_and_ground_state": ["The learned potential PET-OMat, first guess at the structure, which DFT may not use (15 atoms): 8 s on 4 vCPUs (AMD EPYC).", "r²SCAN+U+rVV10 single point, 6 runs (15 atoms, spin-polarised): from 13 s (25 k-points, light settings) to 16 s (32 k-points, light settings) on 4 vCPUs (AMD EPYC), summing to 84 s.", "r²SCAN+U+rVV10 single point, 10 runs (spin-polarised): from 7 s (30 atoms, 16 k-points, light settings) to 14 s (30 atoms, 64 k-points) on 16 vCPUs (AMD EPYC), summing to 1.7 min.", "r²SCAN+U+rVV10 relaxation, 2 runs (spin-polarised): 12 s (15 atoms, 25 k-points, 6 steps) and 38 s (30 atoms, 64 k-points, 5 steps) on 16 vCPUs.", "r²SCAN+U+rVV10 single point with band energies, 2 runs (30 atoms, 64 k-points, spin-polarised): 20 s (bands at 8 k-points) and 39 s (bands at 25 k-points) on 16 vCPUs (AMD EPYC).", "Together these used 63 vCPU-minutes."]}}